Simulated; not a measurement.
{"formula": "PbYAgS3", "space_group": "C2/m", "property": "effective masses", "method": {"name": "r²SCAN without spin–orbit coupling or phonons, as the bare bands' conductivity masses, averaged over each edge's carriers at 300 K", "program": "The DFT code and BoltzTraP2 26.3.1", "known_error": "Without spin–orbit coupling, masses in compounds of Tl, Pb, Bi, Po or At can be far off, and in our tests on two lead chalcogenides were about four times the measured ones or more."}, "notes": ["A carrier's mass is the harmonic mean over directions.", "The distance to the next band is the least at one k-point, among the states within 0.1 eV of the edge.", "Spin–orbit coupling on its heavy atoms can change the masses markedly.", "Coordinates of k are in the reciprocal axes of the conventional cell.", "The remaining notes are on the crystal's structure and ground state.", "r²SCAN puts Cu's and Ag's filled d levels too high, so such a compound's gap is typically 0.6 to 1.1 eV too narrow, and can close.", "With spin–orbit coupling a gap in r²SCAN is usually too narrow, so it needn't be nearer the real one than the gap without."], "values": {"electron_mass_mₑ": 0.33, "electron_masses_by_direction_mₑ": {"at 5° from a": 0.24, "along b": 0.33, "at 5° from the normal to the ab plane": 0.54}, "electron_density_of_states_mass_mₑ": 0.34, "effective_density_of_conduction_states_at_300_K_per_cm3": 4.9e+18, "conduction_bottom_at": "zone-boundary point k = (1, 0, 0)", "distance_to_the_next_conduction_band_eV": 0.6, "hole_mass_mₑ": 0.78, "hole_masses_by_direction_mₑ": {"along b": 0.39, "along c": 0.81, "normal to the bc plane": 42}, "hole_density_of_states_mass_mₑ": 1.6, "effective_density_of_valence_states_at_300_K_per_cm3": 4.9e+19, "valence_top_at": "Γ", "distance_to_the_next_valence_band_eV": 0.21}, "structure": {"cell": {"a": 17.318, "b": 3.947, "c": 8.381, "beta": 103.88}, "sites": [["Ag", "4i", 0.0217, 0, 0.7124], ["Pb", "4i", 0.3667, 0, 0.9282], ["Y", "4i", 0.3358, 0, 0.4132], ["S", "2a", 0, 0, 0], ["S", "2d", 0, 0.5, 0.5], ["S", "4i", 0.1723, 0, 0.3607], ["S", "4i", 0.1802, 0, 0.8185]], "relaxed_in": "r²SCAN", "starting_structure": "a calculated one from the Open Quantum Materials Database"}, "ground_state": {"method": "r²SCAN", "program": "dft", "energy_above_hull_meV_per_atom": 23, "magnetic_order": "none"}, "run_times": {"this_property": ["r²SCAN single point with band energies, 6 runs (12 atoms, 36 k-points): from 6 s (bands at 285 k-points) to 20 s (bands at 255 k-points) on 16 vCPUs, summing to 74 s.", "BoltzTraP2, band interpolation and Boltzmann transport (12 atoms, 4 bands, 694 irreducible k-points): 34 s on 4 vCPUs (AMD EPYC).", "Together these used 22 vCPU-minutes."]}}